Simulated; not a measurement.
{"title": "Diffusion of Au through WSi₂, by Si vacancies", "series": ["Au in silicides, on a non-metal's site", "Guests in WSi₂, on the Si site"], "method": "Plane-wave PAW DFT in our DFT code, in a neutral periodic cell of the ideal crystal, of fixed size, at 0 K, with no zero-point energy or spin–orbit coupling. The learned potential PET-OMat-S 1.0 proposed starting structures, and gives none of the values. r²SCAN relaxed them with quicker settings: a 2×2×2 k-mesh, a smearing of 0.2 eV, coarser grids, larger cores for a host's late metals, and plane waves that fade out around 390 eV. r²SCAN's energies are single points at those structures, on a 5×5×5 mesh (interpolated from a coarser one) with that cutoff at 450 eV and a search for lower electronic and magnetic states, and are extrapolated from a smearing of 0.1 eV to none. PBEsol, RPBE and optB86b-vdW gave single points on the coarse mesh, with spin only where r²SCAN has moments and with those structures stretched to each one's own lattice, and take r²SCAN's correction for the mesh.", "search": "The potential found 14 forms and tried 55 paths between them. r²SCAN then made 11 relaxations, screened the saddles that could matter by single points, and made 5 climbing-image elastic bands, from bent starts. No saddle's vibrations were calculated. The search allows one vacancy, within 4.7 Å of the guest, and at most one host atom on a wrong site, so it leaves out clusters of vacancies. This is diffusion through the perfect lattice, while in a real film grain boundaries are often much faster.", "definitions": "The migration barrier is the highest saddle of the lowest path found on which the guest can travel without end, over the defect's lowest form. The pair has to travel as a whole, so the vacancy must also get round the guest, or leave it and come back. A binding energy is positive where the two attract. The activation energies are the highest saddle over the lone guest on its site, with and without the cost of making the vacancy, and hold at low temperature while few guests are paired. But where a vacancy costs less than the binding energy, most guests on these sites are paired in equilibrium, so the one with equilibrium vacancies counts from the pair, and equals the migration barrier. Clusters aren't allowed for. A guest that prefers another sort of site has to pay that difference too. A removed host atom goes to a reservoir at either of two limits. Each is where the host meets that pure element (body-centred cubic W; diamond-cubic Si) or, if that comes first, where the other element's vacancies cost nothing. Each method has its own limits, which are named as in r²SCAN. These are outer bounds, which ignore antisites, the host's other compounds and any that the guest would form. A relaxation volume is by how much the defect would swell the crystal at a fixed shape (which the bulk modulus also assumes), and directions are on the conventional cell's three axes.", "known_errors": "Against measurements, the main method's activation energies with equilibrium vacancies, taken at a pure element's chemical potential or midway between the two and not at these records' narrower limits, were 51% off on average (2.25 eV, and at worst 101% too high, for Mo in MoSi₂) for 10 cases in TiC, ZrC, NbC, NiAl, MoSi₂, TiSi₂, CoSi₂ and TiN, and 9 were too high. That misses our mark for the values. The other functionals erred alike. The cell's size and the search's limits explain a part. The rest, which wasn't tested, is probably that real samples are off stoichiometry, and diffuse by clusters of defects or along boundaries. So diffusion in a real film may be many decades faster. The barrier wasn't checked apart from the other terms. In tests, a final mesh 1.6 times as dense moved 9 barriers by 0.01 eV on average (0.4% of their size, and 0.03 eV at most), and 21 vacancies' formation energies by 0.03 eV on average (1.4% of their size, and 0.13 eV at most). Cells of twice the size moved 14 barriers by 0.09 eV on average (3.0% of their size, and 0.39 eV at most), and 12 vacancies' formation energies by 0.07 eV on average (2.3% of their size, and 0.29 eV at most). VASP in our DFT code's place moved 7 barriers by 0.01 eV on average (0.3% of their size, and 0.02 eV at most), and 4 vacancies' formation energies by 0.01 eV on average (0.3% of their size, and 0.02 eV at most). The search can miss a lower path or form. Of 53 routes that a test searched again, twice as hard and with other potentials, 4 ended with a saddle or a resting form over 0.1 eV lower, and 2 with one that much higher, by up to 23% of the barrier. Binding energies are less sure in proportion. The denser mesh moved 7 of them by 0.03 eV on average (9% of their size, and 0.06 eV at most), and the larger cells moved 10 by 0.04 eV (10%, and 0.14 eV at most).", "doubts": ["Some of these results are doubtful; see the notes after them."], "host": {"name": "WSi₂", "structure": "tetragonal MoSi₂ type", "space_group": "I4/mmm (139)", "r²SCAN lattice constants, Å": [3.212, 3.212, 7.804], "r²SCAN bulk modulus, GPa": 234, "supercell": "192 sites, at least 15.03 Å from their images", "formation energy, eV per atom": {"r²SCAN": -0.31, "PBEsol": -0.45, "RPBE": -0.3, "optB86b-vdW": -0.31}, "r²SCAN mean Bader charges, e": {"W": 0.09, "Si": -0.05}, "r²SCAN chemical potentials, in eV from the pure elements'": {"Si-rich": {"W": -0.93, "Si": 0.0}}}, "values": {"migration barrier, eV": {"r²SCAN": 0.71, "PBEsol": 0.64, "RPBE": 0.62, "optB86b-vdW": 0.59}, "vacancy's formation energy, eV": {"against pure Si": {"PBEsol": 2.3, "RPBE": 1.8, "optB86b-vdW": 1.94}, "Si-rich": {"PBEsol": 2.3, "RPBE": 1.8, "optB86b-vdW": 1.94}}, "activation energy with equilibrium vacancies, eV": {"Si-rich": {"r²SCAN": 2.99, "PBEsol": 3.13, "RPBE": 2.58, "optB86b-vdW": 2.72}}, "binding energy of the lowest pair, eV": {"r²SCAN": -0.26, "PBEsol": -0.19, "RPBE": -0.16, "optB86b-vdW": -0.19}, "activation energy at a fixed concentration of vacancies, eV": {"r²SCAN": 0.96, "PBEsol": 0.83, "RPBE": 0.78, "optB86b-vdW": 0.78}, "r²SCAN binding energy of a pair 4.54 Å apart, partly with the quicker settings, eV": -0.46, "the path's highest hop that moves the guest": {"in which": "the guest moves 2.27 Å", "its top over the lowest pair, eV": {"r²SCAN": 0.45, "PBEsol": 0.49, "RPBE": 0.45, "optB86b-vdW": 0.45}}, "directions": "That barrier is for travel within the (0 0 1) plane or any equivalent. A vacancy that goes further than 4.7 Å from the guest wasn't tried, and might open more directions at that barrier.", "migration barrier in all three dimensions (an upper bound), eV": {"r²SCAN": 1.67, "PBEsol": 1.71, "RPBE": 1.51, "optB86b-vdW": 1.47}}, "rates": {"about": "Each is log₁₀ of a rate in s⁻¹, as ν exp(−E/kT) with that functional's energy. ν is 4.6 THz, the frequency in a sine-shaped well of the limiting hop's r²SCAN height, length and mass. That leaves out the entropy and the number of equivalent hops, which can add two or more decades, and an error of 0.1 eV is 0.75 decades at 400 °C.", "one pair's passages over the highest saddle": {"100 °C": {"r²SCAN": 3.1, "PBEsol": 4.0, "RPBE": 4.3, "optB86b-vdW": 4.7}, "400 °C": {"r²SCAN": 7.4, "PBEsol": 7.9, "RPBE": 8.0, "optB86b-vdW": 8.2}, "800 °C": {"r²SCAN": 9.4, "PBEsol": 9.7, "RPBE": 9.8, "optB86b-vdW": 9.9}}}, "the lowest form, in r²SCAN": {"form": "The guest is on a site of Si, 0.19 Å from its centre. Empty site: Si (2.4 Å from the guest).", "guest's nearest atoms' distances, Å": {"Si": [2.51, 2.51, 2.65, 2.68, 3.02, 3.02], "W": [2.66, 2.7, 2.77, 2.78, 2.86]}, "guest's Bader charge, e": -0.9, "guest's Bader volume, Å³": 18.1, "guest's moment, μB": 0.0, "relaxation volume, Å³": 5.5}, "the highest saddle, in r²SCAN": {"on a hop in which": "an atom of Si moves 2.34 Å", "that atom's nearest atoms' distances, Å": {"W": [2.37, 2.42], "Au": [2.48], "Si": [2.56, 2.64, 2.65]}, "guest's nearest atoms' distances, Å": {"Si": [2.48, 2.55, 2.57, 2.61, 2.62, 3.12], "W": [2.69, 2.75, 2.75, 2.78, 2.81]}, "guest's Bader charge, e": -1.07, "guest's Bader volume, Å³": 17.6, "guest's moment, μB": 0.0, "relaxation volume, Å³": 7.7}, "path": {"about": "Energies here are r²SCAN's with the quicker settings, over form A, which is the lowest with the final ones. These hops can be repeated without end, and each round advances the guest by 1.61 Å along [1 0 0] on average.", "forms": {"A": {"energy, eV": 0.0, "form": "The guest is on a site of Si, 0.19 Å from its centre. Empty site: Si (2.4 Å from the guest)."}, "B": {"energy, eV": 0.37, "form": "The guest is on a site of Si, 0.12 Å from its centre. Empty site: Si (3.1 Å from the guest)."}}, "hops": [{"from": "A", "to": "B", "in which": "an atom of Si moves 2.34 Å", "top, eV": 0.67}, {"from": "B", "to": "A", "in which": "an atom of Si moves 2.34 Å", "top, eV": 0.67}, {"from": "A", "to": "A", "in which": "the guest moves 2.27 Å", "top, eV": 0.49}]}, "notes_on_the_results": {"doubts": ["In r²SCAN the guest and a vacancy on the Si sites still repel by 0.46 eV when 4.54 Å apart. If that comes from the cell's size, that site's solution, binding and activation energies are off by up to as much."]}, "run_times": ["r²SCAN relaxation of the perfect supercell, in our DFT code (192 atoms): 130 s on 16 vCPUs (AMD EPYC).", "r²SCAN single points at the full cutoff, on the fine mesh with a search for lower electronic states, and on the coarse mesh, in our DFT code, 8 runs (191 to 192 atoms): 702 to 1,449 s each on 32 vCPUs (AMD EPYC, Intel Xeon).", "single points in PBEsol, RPBE, optB86b-vdW, in our DFT code, 4 runs (191 to 192 atoms): 272 to 2,314 s each on 8 vCPUs (AMD EPYC).", "relaxations of a reference crystal or molecule in each functional, in our DFT code, 8 runs (1 to 8 atoms): 5 to 49 s each on 8 vCPUs (AMD EPYC, Intel Xeon).", "a search for forms and paths with the learned potential PET-OMat-S 1.0, which only proposes structures (191 atoms): 916 s on 8 vCPUs (AMD EPYC).", "a stretch of the search for the lowest path, which is many r²SCAN relaxations and elastic bands, in our DFT code, 2 runs (191 atoms): 2,246 to 2,744 s each on 16 vCPUs (AMD EPYC).", "a search for single sites' forms with the learned potential PET-OMat-S 1.0, which only proposes structures, 2 runs (191 to 192 atoms): 109 to 248 s each on 4 vCPUs (AMD EPYC, Intel Xeon).", "r²SCAN relaxations of one site, in our DFT code, 2 runs (191 to 192 atoms): 141 to 223 s each on 8 vCPUs (AMD EPYC)."]}